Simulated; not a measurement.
{"formula": "ZrHTeBr", "space_group": "R3m", "property": "orbital make-up of the electronic states", "method": {"name": "r²SCAN+rVV10, with Löwdin's projections of the states", "program": "our DFT code", "known_error": "In our tests on 61 crystals, our DFT code and VASP agreed within 0.05 eV on a centre and 1 point on a share nine times in ten, but another choice of orbitals often changes a share by 10 to 60% of itself, and typically moves a centre by 0.1 eV, or by 0.3 for an early metal's d and 0.7 for a metal's p."}, "notes": ["Our DFT code projects the states on free atoms' orbitals, made orthogonal by Löwdin's method, and our own script averages over energy, so counts and shares are approximate.", "A shell's centre is the mean energy of the middle 80% of its filled states, over all its element's atoms, and its marks are the means around their 10% and 90% points. Its count includes its share of the bonds, so a formally empty shell has one too.", "Energies are from the valence-band top, and states are counted down to −12 eV, or −17 for Zr 4d, Te 5s, Te 5p and Br 4p. A shell may have gaps between its marks, so its centre is a mean and needn't be a level. Weight in a distant band can pull a mark far out, and the centre too.", "The shares of the highest filled and the lowest empty state are means over any states that are degenerate with them. Those within 0.3 eV can differ, since a flatter band nearby can outweigh that state.", "The rest of the states lies in shells that aren't named, such as most elements' outer s, or in no orbital, as between the atoms. Most metals' empty p shells aren't projected on, so their neighbours' counts and shares take in part of that weight.", "These states are calculated without spin–orbit coupling, which would split Br 4p and Te 5p.", "The remaining notes are on the crystal's structure and ground state.", "The gap in r²SCAN+rVV10 is typically 20 to 30% too narrow, by our tests.", "With spin–orbit coupling a gap in r²SCAN+rVV10 is usually too narrow, so it needn't be nearer the real one than the gap without."], "values": {"filled_shells": {"Zr 4d": {"electrons_per_atom": 2.9, "centre_eV": -3.08, "lower_mark_eV": null, "upper_mark_eV": -0.5}, "H 1s": {"electrons_per_atom": 1.2, "centre_eV": -4.94, "lower_mark_eV": -6.3, "upper_mark_eV": -2.2}, "Te 5s": {"electrons_per_atom": 1.8, "centre_eV": -10.46, "lower_mark_eV": -11.4, "upper_mark_eV": -6.8}, "Te 5p": {"electrons_per_atom": 4.3, "centre_eV": -1.9, "lower_mark_eV": -4.3, "upper_mark_eV": -0.5}, "Br 4p": {"electrons_per_atom": 5.3, "centre_eV": -4.19, "lower_mark_eV": -5.8, "upper_mark_eV": -2.8}}, "shares_within_0.3_eV_of_the_valence_band_top_percent": {"Te 5p": 50, "Zr 4d": 42, "Br 4p": 2, "H 1s": 2, "Te 5s": 1, "the rest": 2}, "shares_within_0.3_eV_of_the_conduction_band_bottom_percent": {"Zr 4d": 70, "Te 5p": 12, "Br 4p": 10, "H 1s": 1, "Te 5s": 1, "the rest": 6}, "shares_of_the_highest_filled_state_percent": {"Te 5p": 52, "Zr 4d": 36, "H 1s": 4, "Br 4p": 4, "Te 5s": 1, "the rest": 3}, "shares_of_the_lowest_empty_state_percent": {"Zr 4d": 70, "Te 5p": 14, "Br 4p": 10, "Te 5s": 1, "the rest": 6}}, "structure": {"cell": {"a": 3.676, "c": 21.736}, "sites": [["Zr", "3a", 0, 0, 0], ["H", "3a", 0, 0, 0.3329], ["Te", "3a", 0, 0, 0.7572], ["Br", "3a", 0, 0, 0.5802]], "relaxed_in": "r²SCAN+rVV10", "starting_structure": "a calculated one from the Alexandria database"}, "ground_state": {"method": "r²SCAN+rVV10", "program": "our DFT code", "energy_above_hull_meV_per_atom": 0, "magnetic_order": "none"}, "notes_on_the_results": {"notes": ["Part of Zr 4d lies far down, among the s bands, which pull its lower mark down to −7.6 eV, so that isn't given as a value."]}, "run_times": {"this_property": ["Our DFT code, r²SCAN+rVV10 single point with density of states (4 atoms, 8×8×8 k-mesh, 18×18×18 k-mesh for the density of states): 11 s on 16 vCPUs (AMD EPYC)."]}}